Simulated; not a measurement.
{"formula": "MnPS", "space_group": "P2_1/c", "property": "orbital make-up of the electronic states", "method": {"name": "r²SCAN, with Löwdin's projections of the states", "program": "our DFT code", "known_error": "In our tests on 61 crystals, our DFT code and VASP agreed within 0.05 eV on a centre and 1 point on a share nine times in ten, but another choice of orbitals often changes a share by 10 to 60% of itself, and typically moves a centre by 0.1 eV, or by 0.3 for an early metal's d and 0.7 for a metal's p."}, "notes": ["Our DFT code projects the states on free atoms' orbitals, made orthogonal by Löwdin's method, and our own script averages over energy, so counts and shares are approximate.", "A shell's centre is the mean energy of the middle 80% of its filled states, over all its element's atoms, and its marks are the means around their 10% and 90% points. Its count includes its share of the bonds, so a formally empty shell has one too.", "Energies are from the Fermi level, and states are counted down to −12 eV, or −17 for P 3p and S 3p. A shell may have gaps between its marks, so its centre is a mean and needn't be a level. Weight in a distant band can pull a mark far out, and the centre too.", "Densities of states are of both spins, and are converged to about 5%, except beside narrow peaks and in dips. Those at the Fermi level are averaged over about 0.1 eV, so beside a steep edge they take in its tail.", "The rest of the states lies in shells that aren't named, such as most elements' outer s, or in no orbital, as between the atoms. Most metals' empty p shells aren't projected on, so their neighbours' counts and shares take in part of that weight.", "The remaining notes are on the crystal's structure and ground state.", "r²SCAN can give a metal moments that are too large, or that the real one lacks, and can choose the wrong order."], "caution": "The crystal's structure or ground state is in some doubt; see the notes after the results.", "structure": {"cell": {"a": 5.818, "b": 5.666, "c": 5.722, "beta": 108.22}, "sites": [["Mn", "4e", 0.248, -0.0045, 0.2432], ["P", "4e", 0.3573, 0.6211, 0.1624], ["S", "4e", 0.1515, 0.1227, 0.8259]], "relaxed_in": "r²SCAN", "starting_structure": "a calculated one from the Alexandria database"}, "values": {"filled_shells": {"Mn 3d": {"electrons_per_atom": 5.7, "centre_eV": -2.82, "lower_mark_eV": -5.4, "upper_mark_eV": -0.8}, "P 3p": {"electrons_per_atom": 3.5, "centre_eV": -4.05, "lower_mark_eV": -8.4, "upper_mark_eV": -1.6}, "S 3p": {"electrons_per_atom": 4.5, "centre_eV": -4.92, "lower_mark_eV": -8.0, "upper_mark_eV": -2.1}}, "states_at_the_fermi_level_per_eV_per_atom": 0.13, "mean_states_per_eV_per_atom_in_ranges_from_the_fermi_level": {"−1.5 to 0 eV": 0.34, "−0.3 to 0 eV": 0.24, "0 to 0.3 eV": 0.37, "0 to 1.5 eV": 0.63}, "shares_at_the_fermi_level_percent": {"Mn 3d": 78, "P 3p": 7, "S 3p": 5, "the rest": 9}, "states_at_the_fermi_level_per_eV_per_atom_of_its_element": {"Mn 3d": 0.31, "P 3p": 0.029, "S 3p": 0.022}}, "ground_state": {"method": "r²SCAN", "program": "our DFT code", "energy_above_hull_meV_per_atom": 248, "magnetic_order": "antiferromagnetic"}, "notes_on_the_results": {"notes": ["Within 1.5 eV of the Fermi level the density of states, per eV and atom and averaged over about 0.1 eV, is highest (0.89) at +0.95 eV. Within 1.5 eV of the Fermi level it is lowest (0.13) at −0.05 eV.", "The remaining notes are on the crystal's structure and ground state.", "Another structure of this formula, one built by analogy with a form of CoPS, in space group P2_13, lies 34 meV per atom below the crystal.", "The ground state's bands, in r²SCAN, touch or overlap only slightly, and that functional can close a real gap."]}, "run_times": {"this_property": ["Our DFT code, r²SCAN single point with density of states (24 atoms, 196 k-points, 864-point k-mesh for the density of states, spin-polarised): 4.2 min on 16 vCPUs (AMD EPYC)."]}}